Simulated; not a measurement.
{"formula": "Ca2Pd", "space_group": "Pnma", "property": "orbital make-up of the electronic states", "method": {"name": "r²SCAN, with Löwdin's projections of the states", "program": "our DFT code", "known_error": "In our tests on 61 crystals, our DFT code and VASP agreed within 0.05 eV on a centre and 1 point on a share nine times in ten, but another choice of orbitals often changes a share by 10 to 60% of itself, and typically moves a centre by 0.1 eV, or by 0.3 for an early metal's d and 0.7 for a metal's p."}, "notes": ["Our DFT code projects the states on free atoms' orbitals, made orthogonal by Löwdin's method, and our own script averages over energy, so counts and shares are approximate.", "A shell's centre is the mean energy of the middle 80% of its filled states, over all its element's atoms, and its marks are the means around their 10% and 90% points. Its count includes its share of the bonds, so a formally empty shell has one too.", "Energies are from the Fermi level, and states are counted down to −12 eV. A shell may have gaps between its marks, so its centre is a mean and needn't be a level. Weight in a distant band can pull a mark far out, and the centre too.", "Densities of states are of both spins, and are converged to about 5%, except beside narrow peaks and in dips. Those at the Fermi level are averaged over about 0.1 eV, so beside a steep edge they take in its tail.", "The empty d shell of Ca is projected on for the shares, and not for the counts.", "The d shell of Ca is wide enough to take in part of the neighbours' states, so its weight at the Fermi level can be too high."], "caution": "Some of these results are doubtful; see the notes after them.", "values": {"filled_shells": {"Pd 4d": {"electrons_per_atom": 9.7, "centre_eV": -2.93, "lower_mark_eV": -3.2, "upper_mark_eV": -2.6}}, "states_at_the_fermi_level_per_eV_per_atom": 0.47, "mean_states_per_eV_per_atom_in_ranges_from_the_fermi_level": {"−1.5 to 0 eV": 0.42, "−0.3 to 0 eV": 0.4, "0 to 0.3 eV": 0.67, "0 to 1.5 eV": 0.81}, "shares_at_the_fermi_level_percent": {"Ca 3d": 49, "Pd 4d": 5, "the rest": 45}, "states_at_the_fermi_level_per_eV_per_atom_of_its_element": {"Ca 3d": 0.35, "Pd 4d": 0.075}}, "structure": {"cell": {"a": 7.784, "b": 4.526, "c": 9.234}, "sites": [["Ca", "4c", 0.0212, 0.25, 0.1677], ["Ca", "4c", 0.1484, 0.25, 0.5683], ["Pd", "4c", 0.2587, 0.25, 0.8791]], "relaxed_in": "r²SCAN", "starting_structure": "a calculated one from the Alexandria database"}, "ground_state": {"method": "r²SCAN", "program": "our DFT code", "energy_above_hull_meV_per_atom": 28, "magnetic_order": "none"}, "notes_on_the_results": {"notes": ["Within 1.5 eV of the Fermi level the density of states, per eV and atom and averaged over about 0.1 eV, is highest (1.10) at +1.30 eV. Within 1.5 eV of the Fermi level it is lowest (0.21) at the lower end of that range.", "The rest of the states lies in shells that aren't named, such as most elements' outer s, or in no orbital, as between the atoms. At the Fermi level it is so large that the named shells are a poor description. Most metals' empty p shells aren't projected on, so their neighbours' counts and shares take in part of that weight.", "The remaining notes are on the crystal's structure and ground state.", "Learned potentials relaxed some other structures of this formula and put them higher, and DFT didn't calculate them, so one may still be lower."]}, "run_times": {"this_property": ["Our DFT code, r²SCAN single point with density of states, 2 runs (12 atoms, 160 k-points, 945-point k-mesh for the density of states): 39 to 57 s each on 16 vCPUs (Intel Xeon).", "Of these, the runs added for the analysis of the shells (methods run: r²SCAN) used 15 vCPU-minutes.", "Of these, the runs added for the analysis of the Fermi level (methods run: r²SCAN) used 10 vCPU-minutes.", "A calculation may also rest on runs that weren't added for it."]}}